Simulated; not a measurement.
{"formula": "La2FeSnO6", "space_group": "R-3", "property": "phonon spectrum", "method": {"name": "harmonic phonons by finite displacements in r²SCAN+U", "program": "Our DFT code for the forces and phonopy 4.13 for the interpolation, with our own scripts for the force constants and sums", "known_error": "In our tests of r²SCAN, 11 of 136 crystals with a measured structure had an imaginary mode, and in 7 crystals whose lowest mode was at 20i to 73i cm⁻¹, VASP's lay within 9 cm⁻¹ of it."}, "notes": ["The force constants are from frozen waves at 8 distinct wavevectors, on a superlattice that is at least 11 Å across.", "Its magnetic state has less symmetry than its space group, as has any distortion that comes with it, which can split modes, and where it makes two kinds of one named point, the softer is listed.", "The LO–TO splitting is from Born charges and ε∞ found by perturbation theory in our DFT code with PBEsol+U, on the crystal as relaxed in PBEsol+U, with a U of 3.5 eV on Fe, so the longitudinal modes and the highest frequency are less sure than the rest.", "The zone's boundary is listed only where a wave doubles the cell.", "The dispersion's lines are in the reciprocal axes of the conventional cell, and run from Γ up to the wave that doubles the primitive cell. A point with * is interpolated, which is least sure for the lowest branches, and can make a real mode imaginary. At ζ = 0 the longitudinal modes have their shift for that direction. The moments make some equivalent directions unlike. Each line is only one of those, and its indices don't say which.", "A negative frequency is an imaginary one.", "Wavevectors q are in the reciprocal axes of the conventional cell.", "The values leave out spin–orbit coupling.", "The remaining notes are on the crystal's structure and ground state.", "In our tests on oxides, the gap in r²SCAN with a U missed measured ones by 0.5 eV on average, and was about as often too wide as too narrow.", "r²SCAN+U can choose the wrong magnetic order, or give one to a crystal that really has none."], "caution": "Some of these results are doubtful; see the notes after them.", "structure": {"cell": {"a": 5.811, "c": 13.518}, "sites": [["La", "6c", 0, 0, 0.2489], ["Fe", "3a", 0, 0, 0], ["Sn", "3b", 0, 0, 0.5], ["O", "18f", 0.0113, 0.4146, 0.2514]], "relaxed_in": "r²SCAN+U (U = 2.5 eV on Fe)", "starting_structure": "a calculated one from the Alexandria database"}, "values": {"has_imaginary_modes": null, "most_imaginary_frequency_cm-1": null, "most_imaginary_at": null, "highest_frequency_cm-1": null, "optical_frequencies_at_gamma_cm-1": null, "frequencies_at_zone_boundary_cm-1": null, "dispersion_cm-1": null, "density_of_states": null, "mean_frequency_cm-1": null, "zero_point_energy_meV_per_atom": null, "vibrational_entropy_J_per_K_mol_atoms": null, "isochoric_heat_capacity_J_per_K_mol_atoms": null}, "ground_state": {"method": "r²SCAN+U", "program": "our DFT code", "energy_above_hull_meV_per_atom": 49, "magnetic_order": "antiferromagnetic"}, "notes_on_the_results": {"notes": ["There are imaginary modes at 8 of the 8 wavevectors that were calculated. The lowest calculated mode is 414i cm⁻¹ at q = (0, 1/2, 1). It has 97% of its kinetic energy on O. O moves furthest. So the crystal, as calculated, would distort at 0 K. But the noise in the force constants is put at 0.50 eV/Å², far above the usual. With a Hubbard U that can mean that the slightest shifts rearrange the electrons, so that the forces aren't proportional to them. The size of that frequency then means little.", "The optical frequencies at Γ are without the shift of the longitudinal modes, which takes none above the highest.", "The sums over the modes don't count as values, since they need every mode to be real. With every imaginary mode, which is 7.1% of all, taken as a real one of the same size, the sums over the zone give a mean frequency of 286 cm⁻¹, a zero-point energy of 53.1 meV per atom, and at 298 K an entropy of 24.8 and a heat capacity of 20.7 J/(K·mol of atoms).", "With a Hubbard U, so large an imaginary mode, beside unusually noisy force constants, may mean that the electrons' calculated state is itself unstable, or nearly so, to an order of charges or orbitals that its cell or symmetry leaves out. It then doesn't show that the real crystal distorts. So none of its frequencies counts as a value.", "The forces are those of its calculated antiferromagnetic order at 0 K.", "The remaining notes are on the crystal's structure and ground state.", "The lowest calculated mixture of competing phases rests on the fitted energy of Fe, with which that metal's compounds are usually off by 0.1 eV for each of its atoms, and seldom by over 0.3. Alloys and other metal-rich compounds of Fe are left out in r²SCAN+U, and one of them might lower the mixture."]}, "run_times": {"this_property": ["Our DFT code, r²SCAN+U single point, 151 runs (spin-polarised): from 34 s (20 atoms, 96 k-points) to 4.2 min (40 atoms, 48 k-points) on 16 vCPUs (AMD EPYC), summing to 5.2 h.", "Our DFT code, PBEsol+U single point, 4 runs (20 atoms, spin-polarised): from 13 s (24 k-points, light settings) to 23 s (36 k-points) on 4 vCPUs (AMD EPYC), summing to 70 s.", "Our DFT code, PBEsol+U single point (20 atoms, 150 k-points, spin-polarised): 35 s on 16 vCPUs (AMD EPYC).", "Our DFT code, PBEsol+U search for the lowest filling of the orbitals, 2 runs (20 atoms, 12 k-points, spin-polarised, light settings): 14 to 18 s each on 4 vCPUs (AMD EPYC).", "Our DFT code, PBEsol+U relaxation (20 atoms, 36 k-points, spin-polarised, 10 steps): 37 s on 16 vCPUs (AMD EPYC).", "Our DFT code, PBEsol+U single point with band energies, 2 runs (20 atoms, 150 k-points, spin-polarised): 21 s (bands at 29 k-points) and 36 s (bands at 147 k-points) on 16 vCPUs (AMD EPYC).", "Our DFT code, PBEsol+U DFPT permittivity and Born charges with their ground state (20 atoms, 60 k-points, further k-points of its own for the field's response, spin-polarised): 2.2 min on 16 vCPUs (AMD EPYC).", "phonopy, phonon spectrum and thermal properties from given force constants (10 atoms): 4 s on 4 vCPUs (Intel Xeon).", "phonopy, phonon density of states from given force constants (10 atoms): 3 s on 4 vCPUs (AMD EPYC).", "phonopy, phonon dispersion from given force constants (10 atoms): 1 s on 4 vCPUs (Intel Xeon).", "Together these used 84 vCPU-hours."]}}